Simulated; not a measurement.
{"formula": "Ca3UN4", "space_group": "P2/c", "property": "spin–orbit splittings at the band edges", "method": {"name": "r²SCAN with spin–orbit coupling", "program": "dft", "known_error": "In our tests on 11 semiconductors with no atom heavier than tellurium, r²SCAN's split-off energies were typically 5% under the measured ones (in Carrier and Wei, arXiv:cond-mat/0403409), while its gaps are usually too narrow, and its spin splittings have had only one test against measurement (Sakano et al., arXiv:1205.3005)."}, "notes": ["The bands, and so the gap, were made self-consistent with spin–orbit coupling, with no atom moved.", "The crystal has an inversion, which with time reversal keeps every level twofold, so no band's spins are split.", "Coordinates of k are in the reciprocal axes of the conventional cell.", "The remaining notes are on the crystal's structure and ground state.", "In our tests against measurement, r²SCAN bound U₂N₃ too strongly, by 0.12 to 0.15 eV per atom, though it had UN's formation energy right.", "The gap in r²SCAN is typically 20 to 30% too narrow, by our tests.", "With spin–orbit coupling a gap in r²SCAN is usually too narrow, so it needn't be nearer the real one than the gap without."], "structure": {"cell": {"a": 6.047, "b": 6.913, "c": 6.064, "beta": 110.71}, "sites": [["Ca", "2e", 0, 0.118, 0.25], ["Ca", "2e", 0, 0.6257, 0.25], ["Ca", "2f", 0.5, 0.8762, 0.25], ["U", "2f", 0.5, 0.3702, 0.25], ["N", "4g", 0.2673, 0.1529, 0.034], ["N", "4g", 0.2939, 0.4007, 0.5027]], "relaxed_in": "r²SCAN", "starting_structure": "a guess, made by putting other elements into another crystal's structure, and relaxing or resizing it with learned potentials"}, "values": {"r²SCAN_gap_without_the_coupling_eV": 1.62, "r²SCAN_gap_with_the_coupling_eV": 1.4, "valence_top_at": "near k = (0.33, 0.5, 0.29)", "conduction_bottom_at": "zone-boundary point k = (0.5, 0.5, 0)", "valence_spin_splitting_meV": 0, "valence_spin_splitting_coefficient_α_eV_Å": 0, "conduction_spin_splitting_meV": 0, "conduction_spin_splitting_coefficient_α_eV_Å": 0}, "ground_state": {"method": "r²SCAN", "program": "dft", "energy_above_hull_meV_per_atom": 0, "magnetic_order": "none"}, "notes_on_the_results": {"notes": ["Without the coupling, neither edge is a threefold level that lies clear of the other bands, so no split-off energy is given."]}, "run_times": {"this_property": ["r²SCAN+SOC single point with band energies (16 atoms, 40 k-points, with a search for the band edges over many further k-points): 16 s on 16 vCPUs (Intel Xeon)."]}}